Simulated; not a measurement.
{"formula": "C16H16NOP", "space_group": "P2_1", "property": "spin–orbit splittings at the band edges", "method": {"name": "r²SCAN with spin–orbit coupling", "program": "dft", "known_error": "In our tests on 11 semiconductors with no atom heavier than tellurium, r²SCAN's split-off energies were typically 5% under the measured ones (in Carrier and Wei, arXiv:cond-mat/0403409), while its gaps are usually too narrow, and its spin splittings have had only one test against measurement (Sakano et al., arXiv:1205.3005)."}, "notes": ["The bands, and so the gap, were made self-consistent with spin–orbit coupling, with no atom moved.", "Coordinates of k are in the reciprocal axes of the conventional cell.", "The remaining notes are on the crystal's structure and ground state.", "In a crystal of molecules, the gap in r²SCAN+rVV10 was typically 35 to 45% narrower than by G₀W₀ in our tests."], "structure": {"cell": {"a": 7.668, "b": 7.955, "c": 11.017, "beta": 94.4}, "sites": [["C", "2a", -0.0092, 0, 0.2286], ["C", "2a", 0.044, 0.8271, 0.0145], ["C", "2a", 0.1123, 0.3115, 0.9305], ["C", "2a", 0.141, 0.395, 0.8228], ["C", "2a", 0.1473, 0.0179, 0.1748], ["C", "2a", 0.1663, 0.1417, 0.6314], ["C", "2a", 0.1749, 0.9302, 0.0683], ["C", "2a", 0.2449, 0.5268, 0.2697], ["C", "2a", 0.273, 0.3868, 0.3462], ["C", "2a", 0.3113, 0.3652, 0.7661], ["C", "2a", 0.368, 0.5058, 0.6846], ["C", "2a", 0.3721, 0.8479, 0.9231], ["C", "2a", 0.3791, 0.638, 0.2517], ["C", "2a", 0.4239, 0.9649, 0.6139], ["C", "2a", 0.4559, 0.1067, 0.6899], ["C", "2a", 0.4366, 0.3553, 0.4033], ["H", "2a", 0.0272, 0.5679, 0.688], ["H", "2a", 0.0451, 0.2114, 0.6312], ["H", "2a", 0.0614, 0.7583, 0.9316], ["H", "2a", 0.1165, 0.5492, 0.2242], ["H", "2a", 0.2141, 0.2308, 0.9722], ["H", "2a", 0.1648, 0.304, 0.3621], ["H", "2a", 0.2502, 0.0984, 0.215], ["H", "2a", 0.2762, 0.5226, 0.6047], ["H", "2a", 0.283, 0.8759, 0.8432], ["H", "2a", 0.3777, 0.624, 0.7347], ["H", "2a", 0.3623, 0.7145, 0.9464], ["H", "2a", 0.3555, 0.7468, 0.1943], ["H", "2a", 0.4117, 0.3487, 0.8409], ["H", "2a", 0.4958, 0.4774, 0.6524], ["H", "2a", 0.4569, 0.2467, 0.4623], ["H", "2a", 0.5053, 0.8781, 0.9031], ["P", "2a", 0.2011, 0.9576, 0.5539], ["O", "2a", 0.3349, 0.9507, 0.0241], ["N", "2a", 0.3076, 0.2033, 0.6985]], "relaxed_in": "r²SCAN+rVV10", "starting_structure": "a measured one from the Crystallography Open Database"}, "values": {"r²SCAN_gap_without_the_coupling_eV": 3.31, "r²SCAN_gap_with_the_coupling_eV": 3.31, "valence_top_at": "zone-boundary point k = (0.5, 0, −0.5)", "conduction_bottom_at": "Γ", "valence_spin_splitting_meV": 0, "valence_spin_splitting_coefficient_α_eV_Å": "under 0.05", "conduction_spin_splitting_meV": 0, "conduction_spin_splitting_coefficient_α_eV_Å": "under 0.05"}, "ground_state": {"method": "r²SCAN+rVV10", "program": "dft", "energy_above_hull_meV_per_atom": 208, "magnetic_order": "none"}, "notes_on_the_results": {"notes": ["Without the coupling, neither edge is a threefold level that lies clear of the other bands, so no split-off energy is given.", "Spins at the valence edge: the band's two branches lie within 1 meV of each other. Near the zone-boundary point k = (0.5, 0, −0.5) they have no splitting that is linear in k, or one with a coefficient under 0.05 eV Å.", "Spins at the conduction edge: the band's two branches lie within 1 meV of each other. Near Γ they have no splitting that is linear in k, or one with a coefficient under 0.05 eV Å. The fit gives about 0.006, which is too small to be resolved here."]}, "run_times": {"this_property": ["r²SCAN single point, 2 runs (70 atoms): 11 s (18 k-points) and 20 s (60 k-points) on 16 vCPUs (AMD EPYC).", "r²SCAN single point with band energies, 2 runs (70 atoms, 18 k-points): 24 s (bands at 23 k-points) and 46 s (bands at 69 k-points) on 16 vCPUs.", "r²SCAN+SOC single point with band energies (70 atoms, 18 k-points, with a search for the band edges over many further k-points): 2.5 min on 16 vCPUs (AMD EPYC).", "Together these used 67 vCPU-minutes."]}}